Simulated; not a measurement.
{"material": "amorphous B₂O₃ on InGaAs₂", "family": "amorphous insulators on silicon, germanium and other cubic channels", "design": {"channel": "InGaAs2", "host": "B", "guest": null, "share": 0.4, "nitrogen": 0}, "what": "one periodic stack of amorphous B₂O₃ and InGaAs₂(001), with two interfaces", "formula": "Ga24In24As40B72O120", "method": "A stack is periodic, with two abrupt interfaces on InGaAs₂(001), and has no native oxide, interlayer, hydrogen or fixed charge. Both of the channel's faces end in Ga and In. The insulator has just enough extra anions to take the electrons of the faces' cut bonds. The channel is an unstrained, ordered cell of eight atoms, and not a random alloy. The insulator was melted and quenched between the faces by the learned potential PET-MAD, with every mass set to 25 u, under restraints that keep the channel whole, its back bonds free of anions, the anions apart and the film unpolarised. Then r²SCAN relaxed it for up to about eight steps at one k-point, with the channel's inner planes held, and lined up the two sides by the potentials at their atoms. The insulator's edges are medians over 6 cells of the glass alone, which PET-MAD quenched and r²SCAN relaxed. They are from PBE0 with 1/ε∞ of exact exchange, in one snapshot of PET-MAD's zero-point and 300 K vibrations. The channel's edges are HSE06's at r²SCAN's lattice, with the valence edge raised as spin–orbit coupling raises r²SCAN's. The code is our DFT code, but for the channel's lattice and spin–orbit shift and the glass's ε∞, which are VASP's.", "check_against_measurements": {"summary": "This method failed its check, against internal photoemission from one group on 12 channels and photoemission from seven groups on silicon. Between channels, a change in the insulator's conduction edge over the channel's valence edge was 0.68 eV off (root mean square), where 0.5 was allowed and predicting no change gives 0.70. A change of insulator was 0.69 eV off for electrons, against 0.64, and 0.87 for holes, against 0.92. Without silica, both were about twice as far off as predicting no change. Against internal photoemission, the conduction edges of insulators other than silica lay 0.5 eV too low on silicon, on average, and 0.5 eV too high on germanium. Barriers for holes were 0.7 eV too high on average, and Al₂O₃'s and HfO₂'s on silicon 0.9 to 2.3 eV too high. Nine of the alloy channels weren't compared, SiGe among them. The channel's gap, which the barrier for electrons subtracts, is unchecked, as are the density, the permittivity and the bonds.", "properties": {}}, "caveats": ["The potential feels no long-range field, and it sets where the ions near the interface end up, and so the interface's dipole. Melting eight pairs again in r²SCAN moved their mean barriers by up to 0.7 eV, and the standard errors leave that out.", "A stack has a gap if r²SCAN gives it over 0.3 eV at its one k-point. The others are averaged in, and the mean is unsound if they are the majority.", "By our own rule, a cell is partly crystallised if its cations' strongest Bragg peak is over half a perfect crystal's. Glassy ones have 0.15 to 0.4 of it, and some lie between.", "The hybrid's gaps of these glasses can miss those of real films by about 2 eV either way. Silica's is 9.9 eV against a measured 8.9 (Afanas'ev and Stesmans, 2000)."], "this_stack": {"electron_barrier_ev": 5.807, "hole_barrier_ev": 4.056, "r2scan_gap_at_one_k_point_ev": 0.945}, "mean_of_all_stacks": {"electron_barrier_ev": 5.059, "hole_barrier_ev": 4.804, "percent_with_a_gap": 100.0}, "partly_crystallised": false, "strongest_bragg_peak_of_the_cations": 0.148, "mean_atom_of_the_channel_faces": {"bonds_to_insulator_anions": 2.375, "bonds_to_insulator_cations": 0.0, "bonds_along_the_face": 0.0, "share_with_under_four_bonds": 0.0}, "largest_force_left_ev_angstrom": 0.119, "quench_ps": 13.8, "structure_from_learned_potential": {"lattice_angstrom": [[11.782, 0.0, 0.0], [0.0, 11.782, 0.0], [0.0, 0.0, 35.046]], "sites_fractional": [["Ga", 0.0085, 0.9924, 0.4183], ["In", 0.2383, 0.2406, 0.4134], ["Ga", 0.0254, 0.5311, 0.4169], ["In", 0.2525, 0.76, 0.3991], ["Ga", 0.5114, 0.9728, 0.4196], ["In", 0.7164, 0.2059, 0.415], ["Ga", 0.4916, 0.475, 0.4153], ["In", 0.7787, 0.8045, 0.4216], ["As", 0.1146, 0.3828, 0.3762], ["As", 0.3911, 0.1189, 0.3798], ["As", 0.1062, 0.8827, 0.3687], ["As", 0.4002, 0.6212, 0.3744], ["As", 0.6137, 0.3618, 0.3752], ["As", 0.8914, 0.1273, 0.3795], ["As", 0.6258, 0.8744, 0.3723], ["As", 0.8814, 0.6361, 0.3815], ["Ga", 0.0001, 0.2558, 0.3354], ["In", 0.2564, 0.0078, 0.3346], ["Ga", 0.9935, 0.7442, 0.3342], ["In", 0.2533, 0.5012, 0.3347], ["Ga", 0.4937, 0.2423, 0.3346], ["In", 0.7571, 0.0076, 0.3339], ["Ga", 0.5059, 0.7513, 0.333], ["In", 0.754, 0.503, 0.3377], ["As", 0.1151, 0.125, 0.2942], ["As", 0.385, 0.375, 0.2942], ["As", 0.1151, 0.625, 0.2942], ["As", 0.385, 0.875, 0.2942], ["As", 0.6151, 0.125, 0.2942], ["As", 0.885, 0.375, 0.2942], ["As", 0.6151, 0.625, 0.2942], ["As", 0.885, 0.875, 0.2942], ["Ga", 0.0, 0.0, 0.2521], ["In", 0.25, 0.25, 0.2521], ["Ga", 0.0, 0.5, 0.2521], ["In", 0.25, 0.75, 0.2521], ["Ga", 0.5, 0.0, 0.2521], ["In", 0.75, 0.25, 0.2521], ["Ga", 0.5, 0.5, 0.2521], ["In", 0.75, 0.75, 0.2521], ["As", 0.1151, 0.375, 0.2101], ["As", 0.385, 0.125, 0.2101], ["As", 0.1151, 0.875, 0.2101], ["As", 0.385, 0.625, 0.2101], ["As", 0.6151, 0.375, 0.2101], ["As", 0.885, 0.125, 0.2101], ["As", 0.6151, 0.875, 0.2101], ["As", 0.885, 0.625, 0.2101], ["Ga", 0.0, 0.25, 0.1681], ["In", 0.25, 0.0, 0.1681], ["Ga", 0.0, 0.75, 0.1681], ["In", 0.25, 0.5, 0.1681], ["Ga", 0.5, 0.25, 0.1681], ["In", 0.75, 0.0, 0.1681], ["Ga", 0.5, 0.75, 0.1681], ["In", 0.75, 0.5, 0.1681], ["As", 0.1151, 0.125, 0.1261], ["As", 0.385, 0.375, 0.1261], ["As", 0.1151, 0.625, 0.1261], ["As", 0.385, 0.875, 0.1261], ["As", 0.6151, 0.125, 0.1261], ["As", 0.885, 0.375, 0.1261], ["As", 0.6151, 0.625, 0.1261], ["As", 0.885, 0.875, 0.1261], ["Ga", 0.0063, 0.9969, 0.0847], ["In", 0.2581, 0.2466, 0.082], ["Ga", 0.0035, 0.4946, 0.0856], ["In", 0.2525, 0.7505, 0.0844], ["Ga", 0.5084, 0.9972, 0.0814], ["In", 0.7517, 0.2488, 0.0824], ["Ga", 0.5016, 0.4949, 0.0832], ["In", 0.7477, 0.7512, 0.0834], ["As", 0.1299, 0.3904, 0.0429], ["As", 0.4046, 0.1315, 0.0387], ["As", 0.1315, 0.8858, 0.0416], ["As", 0.3908, 0.6279, 0.0427], ["As", 0.6135, 0.3691, 0.0389], ["As", 0.8944, 0.1207, 0.0414], ["As", 0.6122, 0.8625, 0.037], ["As", 0.8805, 0.6102, 0.0447], ["Ga", 0.0321, 0.2421, 0.0075], ["In", 0.3005, 0.9892, 0.9945], ["Ga", 0.0095, 0.7395, 0.0146], ["In", 0.2411, 0.5445, 0.9955], ["Ga", 0.5462, 0.2264, 0.9862], ["In", 0.7826, 0.9616, 0.0033], ["Ga", 0.4655, 0.7301, 0.9851], ["In", 0.7301, 0.5061, 0.9978], ["B", 0.3044, 0.0755, 0.9005], ["B", 0.5857, 0.5387, 0.7599], ["B", 0.5228, 0.0106, 0.8019], ["O", 0.8405, 0.1549, 0.924], ["O", 0.7817, 0.0791, 0.5555], ["B", 0.6807, 0.8878, 0.778], ["O", 0.6982, 0.5601, 0.5058], ["B", 0.3676, 0.3708, 0.9542], ["O", 0.2949, 0.3024, 0.6217], ["B", 0.2929, 0.3919, 0.5991], ["O", 0.4067, 0.9805, 0.6717], ["B", 0.377, 0.8032, 0.4617], ["B", 0.0072, 0.5094, 0.8933], ["B", 0.7932, 0.6224, 0.5157], ["O", 0.269, 0.4123, 0.9542], ["B", 0.5665, 0.2009, 0.5795], ["B", 0.7446, 0.649, 0.6455], ["O", 0.4729, 0.6571, 0.8283], ["O", 0.0185, 0.401, 0.9056], ["O", 0.5257, 0.1208, 0.7012], ["B", 0.0289, 0.7337, 0.5763], ["O", 0.2724, 0.0394, 0.786], ["B", 0.9821, 0.3298, 0.5238], ["O", 0.1372, 0.0315, 0.5799], ["B", 0.9184, 0.6981, 0.7955], ["B", 0.4503, 0.0255, 0.5928], ["O", 0.7387, 0.6596, 0.6063], ["O", 0.8871, 0.6058, 0.4927], ["O", 0.8081, 0.4896, 0.9472], ["O", 0.693, 0.2373, 0.9638], ["O", 0.8628, 0.7617, 0.7271], ["O", 0.9714, 0.0506, 0.8849], ["B", 0.5761, 0.7925, 0.4692], ["O", 0.3712, 0.174, 0.6626], ["O", 0.1113, 0.6736, 0.976], ["O", 0.5235, 0.8071, 0.8696], ["O", 0.3221, 0.3765, 0.5613], ["B", 0.9371, 0.1311, 0.5017], ["O", 0.8941, 0.1325, 0.6787], ["O", 0.4919, 0.2697, 0.5611], ["O", 0.6624, 0.5891, 0.6638], ["O", 0.1994, 0.664, 0.6502], ["B", 0.0358, 0.3207, 0.9329], ["B", 0.7591, 0.1494, 0.5862], ["O", 0.9884, 0.7924, 0.7958], ["O", 0.2416, 0.0773, 0.9336], ["B", 0.1263, 0.9151, 0.5728], ["B", 0.1166, 0.6234, 0.8429], ["O", 0.7695, 0.9229, 0.7559], ["B", 0.41, 0.0933, 0.6914], ["O", 0.3854, 0.7628, 0.7797], ["O", 0.0019, 0.0942, 0.734], ["B", 0.2983, 0.2584, 0.6587], ["B", 0.3909, 0.5672, 0.529], ["O", 0.1327, 0.0799, 0.4327], ["O", 0.0905, 0.4533, 0.6839], ["B", 0.5658, 0.5322, 0.6523], ["O", 0.9173, 0.9813, 0.9446], ["O", 0.6547, 0.7064, 0.4628], ["B", 0.1656, 0.33, 0.4948], ["B", 0.7443, 0.1512, 0.9466], ["B", 0.1814, 0.672, 0.4674], ["O", 0.6776, 0.233, 0.5821], ["B", 0.056, 0.1662, 0.8093], ["B", 0.711, 0.6875, 0.7856], ["B", 0.3334, 0.4455, 0.473], ["O", 0.9596, 0.5947, 0.7849], ["B", 0.4575, 0.7134, 0.8618], ["O", 0.4822, 0.0608, 0.8345], ["O", 0.4848, 0.5931, 0.7643], ["O", 0.6008, 0.514, 0.4488], ["B", 0.4668, 0.812, 0.6128], ["B", 0.8428, 0.8771, 0.7299], ["O", 0.3814, 0.6722, 0.8875], ["O", 0.0898, 0.2182, 0.7775], ["O", 0.6976, 0.0382, 0.9497], ["B", 0.4976, 0.6108, 0.587], ["O", 0.8297, 0.7006, 0.6643], ["O", 0.5942, 0.44, 0.7399], ["B", 0.4515, 0.6739, 0.7903], ["O", 0.1104, 0.7384, 0.8463], ["O", 0.9248, 0.4314, 0.5232], ["O", 0.1183, 0.6661, 0.5668], ["O", 0.6251, 0.2968, 0.6946], ["B", 0.0824, 0.8119, 0.8172], ["B", 0.1417, 0.1143, 0.4732], ["O", 0.1609, 0.2426, 0.4684], ["O", 0.0976, 0.3298, 0.5258], ["O", 0.6082, 0.8956, 0.4575], ["O", 0.3826, 0.88, 0.4323], ["O", 0.0626, 0.8374, 0.9375], ["O", 0.5896, 0.1106, 0.4429], ["B", 0.0057, 0.1034, 0.8528], ["O", 0.8083, 0.7129, 0.8051], ["O", 0.3693, 0.16, 0.8835], ["O", 0.2407, 0.8861, 0.567], ["O", 0.9805, 0.4555, 0.4591], ["O", 0.3998, 0.5195, 0.4924], ["O", 0.2716, 0.7494, 0.4637], ["O", 0.9683, 0.6067, 0.6995], ["O", 0.5193, 0.5412, 0.6167], ["O", 0.9086, 0.8263, 0.9826], ["B", 0.3462, 0.8154, 0.7472], ["B", 0.6538, 0.6894, 0.9422], ["O", 0.0366, 0.0845, 0.4915], ["O", 0.4663, 0.3304, 0.9547], ["B", 0.5605, 0.1005, 0.4817], ["O", 0.7456, 0.666, 0.9201], ["B", 0.5791, 0.0307, 0.9408], ["B", 0.219, 0.9373, 0.7833], ["O", 0.3699, 0.3998, 0.4386], ["B", 0.323, 0.6784, 0.9211], ["O", 0.4828, 0.5593, 0.5515], ["O", 0.6851, 0.5798, 0.7752], ["B", 0.4167, 0.8704, 0.6796], ["B", 0.3853, 0.2862, 0.5485], ["O", 0.9342, 0.6863, 0.5912], ["O", 0.8965, 0.9473, 0.705], ["O", 0.466, 0.0188, 0.7684], ["B", 0.8029, 0.1362, 0.6549], ["B", 0.1607, 0.1565, 0.9473], ["B", 0.0733, 0.5709, 0.7786], ["O", 0.1429, 0.6337, 0.4326], ["O", 0.3659, 0.6307, 0.9538], ["O", 0.6161, 0.6376, 0.9748], ["B", 0.1861, 0.648, 0.5365], ["O", 0.1125, 0.2328, 0.9234], ["O", 0.3405, 0.2297, 0.5171], ["O", 0.9207, 0.234, 0.5193], ["B", 0.7493, 0.0899, 0.5188], ["O", 0.7919, 0.6997, 0.5438], ["O", 0.8323, 0.0827, 0.491], ["O", 0.5839, 0.7812, 0.934], ["O", 0.9114, 0.8953, 0.44], ["O", 0.1389, 0.142, 0.9849], ["O", 0.2262, 0.301, 0.6855], ["O", 0.2975, 0.6265, 0.5405], ["O", 0.0956, 0.5502, 0.8718], ["O", 0.3844, 0.856, 0.9724], ["B", 0.048, 0.1981, 0.7415], ["B", 0.358, 0.0558, 0.7588], ["B", 0.5535, 0.8512, 0.9038], ["O", 0.2159, 0.7243, 0.9196], ["O", 0.4044, 0.815, 0.7141], ["O", 0.3347, 0.0948, 0.7243], ["O", 0.2433, 0.8694, 0.7519], ["O", 0.2588, 0.5004, 0.6085], ["B", 0.4019, 0.0655, 0.8609], ["O", 0.642, 0.7769, 0.7762], ["B", 0.0536, 0.5345, 0.7093], ["O", 0.345, 0.0661, 0.5809], ["B", 0.9279, 0.0596, 0.7064], ["B", 0.8226, 0.5739, 0.9228], ["O", 0.6279, 0.9632, 0.8016], ["O", 0.4713, 0.9144, 0.595], ["B", 0.1251, 0.3465, 0.6954], ["B", 0.2519, 0.0018, 0.5768], ["O", 0.0496, 0.2839, 0.7158], ["O", 0.1433, 0.9079, 0.8108], ["O", 0.6365, 0.1077, 0.5102], ["O", 0.3295, 0.9826, 0.8775], ["B", 0.9098, 0.064, 0.9168], ["B", 0.9664, 0.8789, 0.9536], ["B", 0.6112, 0.1825, 0.6883], ["O", 0.9517, 0.1115, 0.8176], ["O", 0.1086, 0.157, 0.845], ["B", 0.3444, 0.1247, 0.4997], ["O", 0.5536, 0.9644, 0.9098], ["O", 0.6946, 0.1312, 0.6664], ["O", 0.1089, 0.5366, 0.7437], ["B", 0.577, 0.3965, 0.7048], ["B", 0.8886, 0.6888, 0.6978], ["O", 0.1489, 0.5789, 0.8077], ["O", 0.8279, 0.1388, 0.6165], ["O", 0.2266, 0.424, 0.4859], ["O", 0.9821, 0.3228, 0.9666], ["B", 0.645, 0.5872, 0.4731], ["B", 0.8231, 0.6849, 0.5816], ["B", 0.9332, 0.4984, 0.4913], ["O", 0.1344, 0.6475, 0.5008], ["O", 0.4679, 0.7637, 0.4813], ["B", 0.2269, 0.5796, 0.6322], ["O", 0.4475, 0.0785, 0.488], ["O", 0.4867, 0.7245, 0.5878], ["O", 0.2475, 0.0706, 0.4894], ["O", 0.519, 0.456, 0.6764], ["O", 0.5033, 0.0957, 0.9582], ["B", 0.1316, 0.7438, 0.9447], ["O", 0.9138, 0.579, 0.8979], ["O", 0.54, 0.0975, 0.5941], ["O", 0.0331, 0.8497, 0.572], ["O", 0.448, 0.7948, 0.6502]]}, "structure_after_r2scan": {"lattice_angstrom": [[11.782, 0.0, 0.0], [0.0, 11.782, 0.0], [0.0, 0.0, 35.046]], "sites_fractional": [["Ga", 0.0003, 0.9984, 0.4196], ["In", 0.2375, 0.2449, 0.416], ["Ga", 0.0277, 0.5356, 0.4198], ["In", 0.2522, 0.7624, 0.4027], ["Ga", 0.501, 0.9814, 0.4214], ["In", 0.718, 0.2006, 0.4255], ["Ga", 0.4824, 0.483, 0.417], ["In", 0.7824, 0.8044, 0.4223], ["As", 0.1105, 0.3834, 0.3784], ["As", 0.3867, 0.1218, 0.3805], ["As", 0.1037, 0.8826, 0.3716], ["As", 0.3907, 0.6214, 0.3734], ["As", 0.6155, 0.3615, 0.3822], ["As", 0.8829, 0.1305, 0.3806], ["As", 0.6204, 0.8744, 0.376], ["As", 0.8839, 0.6376, 0.3823], ["Ga", 0.9975, 0.2548, 0.3364], ["In", 0.2533, 0.0053, 0.3354], ["Ga", 0.9953, 0.7459, 0.3346], ["In", 0.2482, 0.498, 0.3347], ["Ga", 0.4988, 0.2464, 0.3369], ["In", 0.7531, 0.0045, 0.3354], ["Ga", 0.5048, 0.7507, 0.3343], ["In", 0.7508, 0.4999, 0.3399], ["As", 0.1151, 0.125, 0.2942], ["As", 0.385, 0.375, 0.2942], ["As", 0.1151, 0.625, 0.2942], ["As", 0.385, 0.875, 0.2942], ["As", 0.6151, 0.125, 0.2942], ["As", 0.885, 0.375, 0.2942], ["As", 0.6151, 0.625, 0.2942], ["As", 0.885, 0.875, 0.2942], ["Ga", 0.0, 0.0, 0.2521], ["In", 0.25, 0.25, 0.2521], ["Ga", 0.0, 0.5, 0.2521], ["In", 0.25, 0.75, 0.2521], ["Ga", 0.5, 0.0, 0.2521], ["In", 0.75, 0.25, 0.2521], ["Ga", 0.5, 0.5, 0.2521], ["In", 0.75, 0.75, 0.2521], ["As", 0.1151, 0.375, 0.2101], ["As", 0.385, 0.125, 0.2101], ["As", 0.1151, 0.875, 0.2101], ["As", 0.385, 0.625, 0.2101], ["As", 0.6151, 0.375, 0.2101], ["As", 0.885, 0.125, 0.2101], ["As", 0.6151, 0.875, 0.2101], ["As", 0.885, 0.625, 0.2101], ["Ga", 0.0, 0.25, 0.1681], ["In", 0.25, 0.0, 0.1681], ["Ga", 0.0, 0.75, 0.1681], ["In", 0.25, 0.5, 0.1681], ["Ga", 0.5, 0.25, 0.1681], ["In", 0.75, 0.0, 0.1681], ["Ga", 0.5, 0.75, 0.1681], ["In", 0.75, 0.5, 0.1681], ["As", 0.1151, 0.125, 0.1261], ["As", 0.385, 0.375, 0.1261], ["As", 0.1151, 0.625, 0.1261], ["As", 0.385, 0.875, 0.1261], ["As", 0.6151, 0.125, 0.1261], ["As", 0.885, 0.375, 0.1261], ["As", 0.6151, 0.625, 0.1261], ["As", 0.885, 0.875, 0.1261], ["Ga", 0.0044, 0.9973, 0.0841], ["In", 0.2552, 0.2492, 0.0829], ["Ga", 0.0012, 0.4956, 0.0865], ["In", 0.2503, 0.7528, 0.0844], ["Ga", 0.5079, 0.9955, 0.0825], ["In", 0.7491, 0.2504, 0.0824], ["Ga", 0.5026, 0.4938, 0.0844], ["In", 0.7469, 0.7513, 0.0837], ["As", 0.1239, 0.3882, 0.0442], ["As", 0.3973, 0.1263, 0.0415], ["As", 0.1287, 0.8857, 0.0408], ["As", 0.3828, 0.6185, 0.0452], ["As", 0.6034, 0.3654, 0.0403], ["As", 0.8848, 0.1162, 0.0419], ["As", 0.6037, 0.8577, 0.0385], ["As", 0.8733, 0.6044, 0.0457], ["Ga", 0.0223, 0.2404, 0.0101], ["In", 0.3019, 0.9857, 0.994], ["Ga", 0.0037, 0.735, 0.0178], ["In", 0.2295, 0.5384, 0.9972], ["Ga", 0.5252, 0.2125, 0.9893], ["In", 0.7718, 0.956, 0.004], ["Ga", 0.4549, 0.7174, 0.9887], ["In", 0.7187, 0.5031, 0.9994], ["B", 0.2814, 0.0694, 0.9018], ["B", 0.5446, 0.5286, 0.7601], ["B", 0.4852, 0.0018, 0.8016], ["O", 0.8222, 0.1443, 0.9286], ["O", 0.7735, 0.1026, 0.5521], ["B", 0.6434, 0.8818, 0.7765], ["O", 0.7058, 0.5548, 0.4919], ["B", 0.3485, 0.3592, 0.955], ["O", 0.2221, 0.281, 0.6251], ["B", 0.2483, 0.3778, 0.6078], ["O", 0.3279, 0.9486, 0.6812], ["B", 0.3767, 0.8067, 0.4655], ["B", 0.9871, 0.4931, 0.893], ["B", 0.7831, 0.6117, 0.5154], ["O", 0.2514, 0.4034, 0.9554], ["B", 0.5244, 0.1634, 0.5812], ["B", 0.7099, 0.6328, 0.6507], ["O", 0.4502, 0.6415, 0.8304], ["O", 0.9982, 0.3858, 0.9064], ["O", 0.4645, 0.0891, 0.6955], ["B", 0.9987, 0.7019, 0.5756], ["O", 0.2306, 0.0267, 0.7921], ["B", 0.9982, 0.3392, 0.5255], ["O", 0.0991, 0.0014, 0.5719], ["B", 0.871, 0.6967, 0.8], ["B", 0.4012, 0.9923, 0.5883], ["O", 0.7141, 0.6297, 0.6118], ["O", 0.893, 0.6164, 0.5032], ["O", 0.7896, 0.4777, 0.9484], ["O", 0.6716, 0.2224, 0.9678], ["O", 0.8459, 0.7607, 0.7304], ["O", 0.9579, 0.0419, 0.8903], ["B", 0.5747, 0.8184, 0.4741], ["O", 0.2952, 0.1414, 0.664], ["O", 0.0997, 0.6674, 0.9786], ["O", 0.4949, 0.7987, 0.8698], ["O", 0.2961, 0.3724, 0.5719], ["B", 0.9166, 0.1648, 0.4967], ["O", 0.8273, 0.1343, 0.6841], ["O", 0.4454, 0.2403, 0.5695], ["O", 0.6335, 0.5653, 0.6692], ["O", 0.1417, 0.6511, 0.656], ["B", 0.0183, 0.3111, 0.935], ["B", 0.728, 0.1371, 0.5869], ["O", 0.9379, 0.7901, 0.807], ["O", 0.2253, 0.0689, 0.9366], ["B", 0.0854, 0.8856, 0.5645], ["B", 0.084, 0.6142, 0.8439], ["O", 0.7369, 0.9164, 0.7568], ["B", 0.3431, 0.0668, 0.6935], ["O", 0.3318, 0.7371, 0.7879], ["O", 0.9441, 0.0976, 0.738], ["B", 0.2233, 0.2273, 0.6609], ["B", 0.3819, 0.5707, 0.5345], ["O", 0.1281, 0.082, 0.434], ["O", 0.0465, 0.4429, 0.6856], ["B", 0.5434, 0.5027, 0.6555], ["O", 0.8948, 0.9685, 0.9483], ["O", 0.6632, 0.7392, 0.4704], ["B", 0.1885, 0.3083, 0.5041], ["B", 0.7216, 0.1388, 0.9487], ["B", 0.1851, 0.6719, 0.4715], ["O", 0.6316, 0.2021, 0.5861], ["B", 0.0204, 0.1621, 0.8134], ["B", 0.6671, 0.6829, 0.7843], ["B", 0.3298, 0.4506, 0.4787], ["O", 0.9149, 0.5973, 0.7867], ["B", 0.4352, 0.7003, 0.8633], ["O", 0.4516, 0.0582, 0.8342], ["O", 0.4418, 0.5784, 0.7664], ["O", 0.5702, 0.5849, 0.4416], ["B", 0.4207, 0.7944, 0.623], ["B", 0.8128, 0.8732, 0.731], ["O", 0.3673, 0.6567, 0.8911], ["O", 0.046, 0.2134, 0.7807], ["O", 0.6732, 0.0269, 0.9493], ["B", 0.4813, 0.6044, 0.594], ["O", 0.7759, 0.7054, 0.6709], ["O", 0.5535, 0.4286, 0.7416], ["B", 0.4098, 0.6542, 0.7938], ["O", 0.0757, 0.7271, 0.8513], ["O", 0.9677, 0.4507, 0.5296], ["O", 0.0957, 0.6411, 0.5697], ["O", 0.5715, 0.2542, 0.7114], ["B", 0.0374, 0.8067, 0.8255], ["B", 0.1256, 0.1208, 0.4733], ["O", 0.1599, 0.2435, 0.4704], ["O", 0.1045, 0.3018, 0.5321], ["O", 0.5937, 0.924, 0.4626], ["O", 0.3772, 0.8797, 0.4349], ["O", 0.0454, 0.8281, 0.9397], ["O", 0.5626, 0.1317, 0.4467], ["B", 0.9833, 0.0965, 0.8575], ["O", 0.7583, 0.7087, 0.8069], ["O", 0.3466, 0.1547, 0.8858], ["O", 0.1969, 0.8577, 0.5529], ["O", 0.9777, 0.4714, 0.463], ["O", 0.3917, 0.5321, 0.4969], ["O", 0.275, 0.7486, 0.4695], ["O", 0.9168, 0.5926, 0.6979], ["O", 0.491, 0.5246, 0.6216], ["O", 0.897, 0.8166, 0.9869], ["B", 0.287, 0.79, 0.7561], ["B", 0.6391, 0.6836, 0.9419], ["O", 0.0069, 0.1034, 0.4864], ["O", 0.4461, 0.3172, 0.958], ["B", 0.5331, 0.1171, 0.4846], ["O", 0.7317, 0.6552, 0.9211], ["B", 0.5547, 0.0191, 0.9412], ["B", 0.1715, 0.9277, 0.792], ["O", 0.3669, 0.4074, 0.444], ["B", 0.3072, 0.6677, 0.9238], ["O", 0.4752, 0.5646, 0.5566], ["O", 0.6436, 0.5748, 0.774], ["B", 0.3509, 0.8406, 0.6881], ["B", 0.3477, 0.2803, 0.5568], ["O", 0.9054, 0.6511, 0.5905], ["O", 0.859, 0.9462, 0.7054], ["O", 0.4192, 0.9991, 0.7701], ["B", 0.746, 0.1248, 0.6564], ["B", 0.1458, 0.1493, 0.9508], ["B", 0.0271, 0.5728, 0.7788], ["O", 0.1473, 0.6361, 0.4363], ["O", 0.3486, 0.6227, 0.9573], ["O", 0.6015, 0.6356, 0.9757], ["B", 0.1744, 0.6362, 0.5415], ["O", 0.0919, 0.2199, 0.9264], ["O", 0.2993, 0.2362, 0.5223], ["O", 0.9128, 0.2676, 0.514], ["B", 0.7267, 0.1188, 0.5172], ["O", 0.7452, 0.6575, 0.5481], ["O", 0.8009, 0.1309, 0.4862], ["O", 0.5739, 0.7754, 0.9321], ["O", 0.9008, 0.9076, 0.4436], ["O", 0.1325, 0.1425, 0.9889], ["O", 0.1488, 0.2639, 0.6882], ["O", 0.2844, 0.6148, 0.5497], ["O", 0.0756, 0.5342, 0.872], ["O", 0.3803, 0.8453, 0.9754], ["B", 0.9906, 0.2002, 0.7464], ["B", 0.3109, 0.0412, 0.763], ["B", 0.5319, 0.8427, 0.9032], ["O", 0.2022, 0.7184, 0.922], ["O", 0.3372, 0.7814, 0.7218], ["O", 0.2837, 0.0861, 0.7297], ["O", 0.1895, 0.8508, 0.7629], ["O", 0.2299, 0.4848, 0.6221], ["B", 0.373, 0.0628, 0.8609], ["O", 0.6014, 0.7726, 0.7728], ["B", 0.0065, 0.5283, 0.7093], ["O", 0.3082, 0.0333, 0.5675], ["B", 0.8753, 0.0612, 0.709], ["B", 0.8044, 0.5604, 0.923], ["O", 0.5913, 0.9572, 0.8003], ["O", 0.3909, 0.8945, 0.6064], ["B", 0.0625, 0.3338, 0.6983], ["B", 0.2112, 0.9722, 0.5636], ["O", 0.9839, 0.2931, 0.7235], ["O", 0.0944, 0.9065, 0.8202], ["O", 0.6111, 0.124, 0.5131], ["O", 0.3006, 0.9793, 0.8775], ["B", 0.8909, 0.0537, 0.9207], ["B", 0.9497, 0.8672, 0.9565], ["B", 0.5524, 0.1564, 0.6905], ["O", 0.9177, 0.1098, 0.825], ["O", 0.0836, 0.1507, 0.8472], ["B", 0.3137, 0.1253, 0.5052], ["O", 0.5251, 0.9557, 0.9102], ["O", 0.6343, 0.1256, 0.6635], ["O", 0.0606, 0.5385, 0.7437], ["B", 0.5444, 0.3652, 0.7096], ["B", 0.8494, 0.6858, 0.7004], ["O", 0.1054, 0.5779, 0.8072], ["O", 0.7853, 0.1136, 0.6191], ["O", 0.2318, 0.4154, 0.495], ["O", 0.9714, 0.3221, 0.9698], ["B", 0.6407, 0.6179, 0.4685], ["B", 0.7919, 0.6498, 0.5841], ["B", 0.9492, 0.5141, 0.4975], ["O", 0.1346, 0.644, 0.5043], ["O", 0.4695, 0.7794, 0.4865], ["B", 0.181, 0.5668, 0.6406], ["O", 0.4204, 0.0961, 0.4931], ["O", 0.4721, 0.718, 0.599], ["O", 0.2179, 0.0682, 0.4959], ["O", 0.5071, 0.411, 0.6754], ["O", 0.4798, 0.0799, 0.9612], ["B", 0.1169, 0.736, 0.9468], ["O", 0.8935, 0.5623, 0.8976], ["O", 0.4999, 0.0525, 0.5883], ["O", 0.9951, 0.818, 0.5694], ["O", 0.3978, 0.7696, 0.6597]]}, "definitions": "The barrier for holes is the channel's valence edge less the insulator's, and that for electrons is the insulator's conduction edge less the channel's. By our own rule, the glass's valence edge passes over one filled level for every 20 anions, which in oxides usually puts it 0.2 to 0.7 eV under the highest, and with nitrogen can put it further. Its conduction edge passes over up to as many empty levels that are spread over fewer than ten atoms.", "run_times": ["r²SCAN and HSE06 on the channel's crystal in our DFT code (8 atoms): 279 s on 16 vCPUs (AMD EPYC).", "melt, quench and vibrations of the glass with PET-MAD, 6 runs (130 atoms): 1,594 to 1,760 s each on 4 vCPUs (Intel Xeon).", "r²SCAN relaxation of the glass in our DFT code, 6 runs (130 atoms): 505 to 1,236 s each on 16 vCPUs (AMD EPYC, Intel Xeon).", "levels of the glass in our DFT code, once with HSE06 and twice with dielectric-dependent PBE0, 6 runs (130 atoms): 222 to 370 s each on 16 vCPUs (AMD EPYC, Intel Xeon).", "melt and quench of the insulator on the channel with PET-MAD, 10 runs (280 atoms): 721 to 2,027 s each on 16 vCPUs (AMD EPYC, Intel Xeon).", "r²SCAN relaxation of the stack in our DFT code, 10 runs (280 atoms): 276 to 573 s each on 16 vCPUs (AMD EPYC, Intel Xeon)."]}